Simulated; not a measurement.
{"formula": "Mg2IrSi2", "space_group": "P4/mbm", "property": "phonon-limited electrical resistivity", "method": {"name": "An attempt at harmonic phonons and their coupling to the electrons by linear response in PBEsol, with spin–orbit coupling", "program": "dft", "known_error": "In our tests on 16 heavy metals it gave 0.6 to 1.3 times the measured resistivities, and typically 0.85 times."}, "notes": ["The second relaxation has no spin–orbit coupling.", "It's in PBEsol since we don't run r²SCAN's linear response with spin–orbit coupling."], "structure": {"cell": {"a": 6.217, "c": 4.158}, "sites": [["Mg", "4g", 0.1778, 0.6778, 0], ["Ir", "2b", 0, 0, 0.5], ["Si", "4h", 0.3667, 0.8667, 0.5]], "relaxed_in": "r²SCAN", "starting_structure": "a calculated one from the Open Quantum Materials Database"}, "values": {"resistivity_300K_microohm_cm": null}, "ground_state": {"method": "r²SCAN", "program": "dft", "energy_above_hull_meV_per_atom": 9, "magnetic_order": "none"}, "notes_on_the_results": {"notes": ["No value is given. Its phonons are real at the calculated wavevectors but come out imaginary between them, as they do in a crystal that is nearly unstable, or on a mesh that is too coarse. One such is 0.2i meV, which may be a real instability or the interpolation's fault. There were 3 runs, in which the phonons' mesh, the k-points and the Fermi surface's mesh stood for supercells of the following widths. At 12, 36 and 97 Å, some phonons came out imaginary between the calculated wavevectors. At 15, 30 and 105 Å, the same happened. At 17, 33 and 100 Å, the same happened. No larger mesh was tried, by our limits on a calculation's memory and time. For the linear response, the crystal was first relaxed again in PBEsol, where its volume is 0.6% smaller."]}, "run_times": {"this_property": ["PBEsol single point, 2 runs (10 atoms): 5 s (54 k-points) and 18 s (512 k-points) on 4 vCPUs (Intel Xeon).", "PBEsol relaxation (10 atoms, 216 k-points, 5 steps): 19 s on 4 vCPUs (Intel Xeon).", "PBEsol+SOC DFPT electron–phonon coupling with its ground state, Boltzmann resistivity and Eliashberg equations, completed despite an imaginary phonon, 3 runs (10 atoms): from 23 min (128 k-points, 16-point q-mesh, 5,488-point fine k- and q-mesh) to 2.2 h (216 k-points, 8-point q-mesh, 4,096-point fine k- and q-mesh) on 60 vCPUs (Intel Xeon), summing to 3.4 h.", "Together these used 206 vCPU-hours."]}}